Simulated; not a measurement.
{"formula": "ErCu3Fe4O12", "space_group": "Im-3", "property": "infrared spectrum", "method": {"name": "r²SCAN+U (U = 2.5 eV on Fe), from the harmonic vibrations at Γ and the Born charges, with those charges from Berry phases, and with the electronic permittivity in PBEsol+U (U = 3.5 eV on Fe)", "program": "our DFT code", "known_error": "In our tests of r²SCAN on 200 measured infrared and Raman lines of 41 crystals, half of the frequencies were within 1.6% and nine in ten within 7%, soft ones worst, but no intensity was compared with a measurement; none of those tests used our PAW files with 4f in the core or was on a magnet."}, "notes": ["By symmetry, the optical modes are 2Ag + 2Eg + 4Tg, seen in Raman spectra alone; 11Tu, seen in infrared spectra alone; and 2Au + 2Eu, seen in neither.", "Only a few kinds of bond are examined in naming a mode's motion, so it may also stretch others.", "The lines are at their harmonic, transverse frequencies. Stability away from Γ wasn't calculated. Intensities are areas, averaged over directions and for a mole of the formula as it's written. A relative one has the largest as 100, and is null where symmetry forbids the line. Only the main shares of the kinetic energy are given.", "The remaining notes are on the crystal's structure and ground state.", "The measured crystal that matches it was made under high pressure, and may be only metastable at normal pressure.", "Er is calculated as trivalent, with its 4f electrons held in the core, so their moment and levels are left out. Its PAW file is pslibrary's, regenerated with an added f projector that was set by agreement with VASP.", "r²SCAN binds monovalent Cu in oxides too weakly against divalent Cu and the metal, by about 0.1 eV for each Cu atom in our test against measurement. So it makes Cu₂O unstable against CuO and Cu, though the real one is stable.", "In our tests on oxides, the gap in r²SCAN with a U missed measured ones by 0.5 eV on average, and was about as often too wide as too narrow.", "r²SCAN+U can choose the wrong magnetic order, or give one to a crystal that really has none."], "caution": "Some of these results are doubtful; see the notes after them.", "values": {"infrared_active_lines": 11, "strongest_line_cm-1": 503, "its_intensity_km_per_mol": 11726, "total_intensity_km_per_mol": 19389, "highest_polar_longitudinal_frequency_cm-1": 614, "lines": [{"frequency_cm-1": 35, "symmetry": "Tu", "relative_intensity": 5, "raman_active": false, "kinetic_energy": "Er 66%"}, {"frequency_cm-1": 151, "symmetry": "Tu", "relative_intensity": 1, "raman_active": false, "kinetic_energy": "Cu 58%, Fe 21%, O 20%"}, {"frequency_cm-1": 164, "symmetry": "Eu", "relative_intensity": null, "raman_active": false, "kinetic_energy": "Fe 92%"}, {"frequency_cm-1": 171, "symmetry": "Tu", "relative_intensity": 0, "raman_active": false, "kinetic_energy": "Cu 56%, O 28%"}, {"frequency_cm-1": 206, "symmetry": "Au", "relative_intensity": null, "raman_active": false, "kinetic_energy": "Fe 88%"}, {"frequency_cm-1": 217, "symmetry": "Tg", "relative_intensity": null, "raman_active": true, "kinetic_energy": "O 100%"}, {"frequency_cm-1": 233, "symmetry": "Tu", "relative_intensity": 6, "raman_active": false, "kinetic_energy": "Fe 52%, Cu 40%"}, {"frequency_cm-1": 273, "symmetry": "Tu", "relative_intensity": 28, "raman_active": false, "kinetic_energy": "O 55%, Fe 37%"}, {"frequency_cm-1": 308, "symmetry": "Tu", "relative_intensity": 2, "raman_active": false, "kinetic_energy": "Fe 71%, O 25%"}, {"frequency_cm-1": 332, "symmetry": "Eg", "relative_intensity": null, "raman_active": true, "kinetic_energy": "O 100%"}, {"frequency_cm-1": 334, "symmetry": "Tu", "relative_intensity": 6, "raman_active": false, "kinetic_energy": "Fe 49%, Cu 27%, O 24%"}, {"frequency_cm-1": 419, "symmetry": "Tu", "relative_intensity": 13, "raman_active": false, "kinetic_energy": "O 52%, Cu 34%"}, {"frequency_cm-1": 447, "symmetry": "Tg", "relative_intensity": null, "raman_active": true, "kinetic_energy": "O 100%", "motion": "stretches Fe–O"}, {"frequency_cm-1": 456, "symmetry": "Ag", "relative_intensity": null, "raman_active": true, "kinetic_energy": "O 100%"}, {"frequency_cm-1": 485, "symmetry": "Tg", "relative_intensity": null, "raman_active": true, "kinetic_energy": "O 100%", "motion": "stretches Cu–O and Fe–O"}, {"frequency_cm-1": 503, "symmetry": "Tu", "relative_intensity": 100, "raman_active": false, "kinetic_energy": "O 86%", "motion": "stretches Fe–O"}, {"frequency_cm-1": 504, "symmetry": "Au", "relative_intensity": null, "raman_active": false, "kinetic_energy": "O 88%", "motion": "stretches Fe–O"}, {"frequency_cm-1": 524, "symmetry": "Eu", "relative_intensity": null, "raman_active": false, "kinetic_energy": "O 92%", "motion": "stretches Fe–O"}, {"frequency_cm-1": 571, "symmetry": "Ag", "relative_intensity": null, "raman_active": true, "kinetic_energy": "O 100%", "motion": "stretches Cu–O"}, {"frequency_cm-1": 592, "symmetry": "Tu", "relative_intensity": 4, "raman_active": false, "kinetic_energy": "O 76%, Cu 23%", "motion": "stretches Cu–O"}, {"frequency_cm-1": 598, "symmetry": "Tg", "relative_intensity": null, "raman_active": true, "kinetic_energy": "O 100%", "motion": "stretches Fe–O"}, {"frequency_cm-1": 606, "symmetry": "Eg", "relative_intensity": null, "raman_active": true, "kinetic_energy": "O 100%", "motion": "stretches Cu–O"}, {"frequency_cm-1": 613, "symmetry": "Tu", "relative_intensity": 0, "raman_active": false, "kinetic_energy": "O 89%", "motion": "stretches Cu–O and Fe–O"}]}, "structure": {"cell": {"a": 7.353}, "sites": [["Er", "2a", 0, 0, 0], ["Cu", "6b", 0, 0.5, 0.5], ["Fe", "8c", 0.25, 0.25, 0.25], ["O", "24g", 0, 0.1643, 0.3075]], "relaxed_in": "r²SCAN+U (U = 2.5 eV on Fe)", "starting_structure": "a measured one from the Crystallography Open Database"}, "ground_state": {"method": "r²SCAN+U", "program": "our DFT code", "energy_above_hull_meV_per_atom": 33, "magnetic_order_without_4f_moments": "antiferromagnetic"}, "notes_on_the_results": {"notes": ["HSE06 gave no electronic permittivity. The response to a field didn't converge with the k-points of our usual mesh, and no finer one was run. So PBEsol stood in for HSE06, with a U of 3.5 eV on Fe. In our tests PBEsol+U's value was 8 to 34% above HSE06's in seven magnets, and 81% in one with a narrow gap, so it doesn't compare well with another crystal's in HSE06.", "The Born charges, as means over directions and each element's atoms, are 4.24 for Er, 2.00 for Cu, 4.55 for Fe and −2.37 for O. A line's dipole needn't follow from the mean Born charges, since their principal values run from 1.22 to 3.35 for Cu and from −3.07 to −1.21 for O. A flat surface's strongest phonon polariton, at which the permittivity is −1, lies at 564 cm⁻¹."]}, "run_times": {"this_property": ["Our DFT code, r²SCAN+U finite-difference Γ-point phonons with their ground state, 2 runs (40 atoms, spin-polarised): 20 min (54 k-points) and 2.6 h (250 k-points) on 16 vCPUs (AMD EPYC).", "Our DFT code, r²SCAN+U single point with Berry-phase polarisation, 9 runs (40 atoms, 5×5×5 k-mesh, spin-polarised): 23 s to 2.2 min each on 16 vCPUs (AMD EPYC), summing to 16 min.", "Our DFT code, HSE06 single point (40 atoms, 3×3×3 k-mesh, spin-polarised): 5.6 min on 16 vCPUs (AMD EPYC).", "Our DFT code, HSE06 DFPT permittivity and Born charges with their ground state (40 atoms, 3×3×3 k-mesh, spin-polarised): 39 min on 32 vCPUs (AMD EPYC).", "Our DFT code, PBEsol+U single point (40 atoms, 3×3×3 k-mesh, spin-polarised): 23 s on 4 vCPUs (AMD EPYC).", "Our DFT code, PBEsol+U single point (40 atoms, 5×5×5 k-mesh, spin-polarised): 16 s on 16 vCPUs (AMD EPYC).", "Our DFT code, PBEsol+U single point with band energies, 2 runs (40 atoms, 5×5×5 k-mesh, spin-polarised): 32 s (bands at 9 k-points) and 46 s (bands at 37 k-points) on 16 vCPUs (AMD EPYC).", "Our DFT code, PBEsol+U DFPT permittivity and Born charges with their ground state (40 atoms, 5×5×5 k-mesh, 8×8×8 k-mesh for the field's response in a reduced basis, spin-polarised): 7.6 min on 32 vCPUs (AMD EPYC).", "Together these used 78 vCPU-hours."]}}